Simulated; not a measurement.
{"material": "amorphous Sn₄₅In₃₅Zr₁₄Ge₆ oxide", "nominal_atomic_percent": {"Ge": 2.12, "In": 12.39, "O": 64.6, "Sn": 15.93, "Zr": 4.96}, "how_its_cells_were_made": "The learned potential PET-MAD-S 1.6 cooled 6 melts of about 98 atoms (starting temperature 3300 to 3800 K) at 72 to 84 K/ps, with its pressure corrected to DFT's, to 45% of their starting temperature, and then to 300 K in a few ps. VASP, in r²SCAN+rVV10 without spin, then relaxed each glass's atoms and volume at 0 K. Springs kept the hot anions from pairing. So fast a quench leaves more disorder than a real glass has, and the composition may really crystallise or unmix.", "cell": "Number 6 of 6. One cell's values scatter about the glass's.", "atoms_in_the_cell": {"Ge": 3, "In": 12, "O": 64, "Sn": 16, "Zr": 4}, "structure": {"method": "A learned potential's quench, last relaxed in r²SCAN+rVV10 by our DFT code.", "cubic_cell_side_angstrom": 10.832, "positions_angstrom": {"Ge": [[9.22, 5.88, 2.46], [5.5, 8.05, 4.54], [4.32, 0.87, 0.93]], "In": [[0.68, 10.07, 1.19], [10.54, 4.91, 10.17], [7.54, 3.12, 0.7], [4.83, 2.66, 3.26], [0.91, 1.86, 9.22], [7.46, 0.24, 2.34], [0.7, 7.63, 4.05], [8.66, 6.27, 6.02], [6.14, 0.71, 5.6], [10.49, 0.83, 4.32], [3.29, 7.73, 6.53], [5.08, 8.38, 0.98]], "O": [[7.8, 6.69, 1.78], [10.82, 6.36, 8.45], [10.49, 7.04, 2.37], [4.65, 8.8, 9.77], [7.17, 4.88, 5.83], [7.21, 1.44, 8.9], [5.15, 8.67, 6.89], [6.81, 4.0, 2.69], [0.47, 0.95, 2.36], [5.89, 1.58, 1.28], [4.34, 0.61, 10.02], [9.74, 2.7, 3.8], [2.42, 9.19, 7.91], [8.9, 5.23, 4.03], [1.69, 0.34, 10.46], [9.79, 1.61, 8.43], [9.59, 6.84, 10.53], [6.94, 9.43, 1.18], [1.14, 4.02, 2.31], [4.73, 1.15, 7.14], [9.88, 9.39, 0.13], [6.9, 1.59, 3.8], [4.63, 6.45, 5.39], [4.96, 5.86, 8.39], [1.71, 0.43, 5.01], [3.88, 8.83, 4.57], [7.49, 10.15, 6.61], [1.5, 8.49, 5.72], [3.28, 1.52, 2.17], [8.73, 1.63, 1.28], [10.02, 10.74, 6.13], [0.51, 5.81, 5.25], [1.84, 1.01, 7.55], [1.56, 9.29, 2.88], [9.71, 7.95, 5.37], [7.13, 7.55, 5.06], [0.12, 2.93, 10.78], [1.18, 3.32, 5.93], [10.51, 9.53, 8.28], [4.22, 6.48, 0.78], [4.23, 4.36, 2.17], [1.7, 8.53, 10.61], [8.52, 4.18, 9.57], [4.01, 10.04, 1.61], [6.25, 4.57, 0.1], [6.38, 9.78, 4.17], [2.45, 6.0, 7.45], [5.6, 3.21, 5.15], [1.27, 3.87, 8.64], [2.27, 6.17, 3.35], [6.61, 7.21, 10.33], [3.1, 3.25, 4.4], [6.4, 3.75, 8.04], [1.89, 5.43, 10.56], [9.1, 10.25, 3.46], [4.21, 0.88, 4.61], [7.51, 6.76, 7.89], [7.79, 9.29, 9.22], [7.97, 2.07, 6.17], [3.76, 3.67, 7.2], [9.39, 4.47, 1.36], [9.52, 4.46, 6.97], [4.0, 3.22, 9.85], [5.44, 7.38, 2.87]], "Sn": [[6.83, 5.42, 9.24], [3.17, 4.81, 8.93], [3.06, 10.42, 3.58], [6.2, 8.28, 8.47], [1.54, 4.42, 4.22], [1.02, 10.12, 6.74], [2.65, 5.43, 1.55], [5.27, 2.11, 8.77], [5.26, 4.8, 6.38], [8.24, 8.21, 0.32], [8.25, 9.23, 4.95], [0.08, 8.04, 9.55], [0.66, 4.99, 7.07], [10.46, 2.68, 1.84], [8.4, 3.0, 7.88], [2.97, 9.86, 9.64]], "Zr": [[8.74, 10.72, 8.06], [5.84, 5.62, 1.87], [3.01, 2.04, 6.05], [7.78, 3.42, 4.52]]}}, "density": {"method": "The volume that VASP's r²SCAN+rVV10 gave after the learned potential's quench.", "known_error": "It was 4% from the measured density (root mean square) in 45 oxide glasses and dense films.", "g_per_cm3": 6.38}, "thermal_conductivity": {"method": "Calculated by the harmonic theory of Allen and Feldman, in r²SCAN+rVV10 without spin, by our plane-wave PAW DFT code. That relaxed the cell's atoms again at its volume, to 0.003 eV/Å, and found its force constants by perturbation theory, at 500 eV and Γ. They were interpolated to 4×4×4 wavevectors, with the long-ranged forces of the Born charges. A mode's diffusivity sums its couplings to the others by the heat flux, and we gave that sum's delta function a Gaussian's standard deviation of 1.1 meV, which is four spacings of the lower half of the modes. The modes have Bose–Einstein statistics, and the structure is frozen at every temperature. Anharmonicity, the long free paths of sound waves, any electrons' heat and a film's interfaces are left out.", "known_error": "It usually reads low, and it failed its check on films. For about 55 bulk oxide glasses at room temperature, it gave a median 0.8 of the measured value, and 0.65 to 1.1 for eight in ten. About a quarter of those were measured as diffusivities, which we multiplied by our own heat capacities. For 19 oxide and nitride films the median was 0.8 too, but that range was 0.5 to 1.6, and it predicted the changes between one laboratory's films no better than assuming none. In–Zn and In–Ga–Zn oxides read 0.45 to 0.75, and no oxide of Hf or Zr could be checked. Other temperatures are nearly unchecked, and the cold values can be much lower still, as Si₃N₄'s was at 100 K.", "at_300_k_w_per_m_k": 0.805, "along_x_y_and_z_at_300_k_w_per_m_k": [0.815, 0.818, 0.782], "by_temperature_w_per_m_k": {"100 K": 0.431, "150 K": 0.578, "200 K": 0.681, "250 K": 0.754, "300 K": 0.805, "400 K": 0.869, "500 K": 0.903, "600 K": 0.924}}, "dielectric_response": {"method": "Perturbation theory in r²SCAN+rVV10 by our DFT code, on a shifted 2×2×2 mesh, with the ions' part from the harmonic modes at Γ. One soft mode can dominate that part in a cell.", "known_error": "These weren't themselves checked against measurements. In 356 oxide cells both constants were a median 2% above those of a method in VASP, whose static constant erred by about 25% against measured oxides. That one was 1.6 to 1.8 times too high for five of nine films with much La or Zr, and only 0.4 to 0.6 of the four highest measured constants, those of Nb₂O₅, SrTa₂O₆, LaLuO₃ and a bismuth borate.", "electronic_dielectric_constant": 4.27, "static_dielectric_constant": 15.9, "mean_born_charges_e": {"Ge": 3.66, "In": 3.42, "O": -2.13, "Sn": 4.0, "Zr": 5.03}}, "run_times": ["r²SCAN+rVV10 relaxation, perturbation theory with a field and Allen–Feldman sums in our DFT code (99 atoms): 618 s on 16 vCPUs (AMD EPYC)."]}